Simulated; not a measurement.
{"formula": "ScV2Al20", "space_group": "Fd-3m", "property": "relaxed structure and formation energy", "method": {"name": "r²SCAN", "program": "dft", "known_error": "On alloys and other crystals with few anions or none in our tests, it missed measured formation enthalpies by 0.05 eV per atom and volumes by 1.5% on average. Its competing phases and elements may have used one too. Put on one zero, their energies agreed within 0.13 meV per atom in nine of ten, but about one magnetic run in fifty ended in another state."}, "notes": ["A learned potential took the relaxation's first steps, and DFT finished it. No distortion of lower symmetry was looked for, except any that an order of spins or orbitals brings, so the crystal may be unstable against one.", "The hull is built from a list of measured and predicted phases of these elements, in the same method. Most of those were relaxed by a learned potential and then loosely by DFT, which in a few left the potential's cell as it was.", "In our tests the cohesive energies of 22 transition metals missed by 0.4 eV per atom on average, and a compound carries its elements' errors in proportion.", "The states at the Fermi level are averaged over about 0.1 eV.", "A label such as Al1 counts that element's sites, in the structure's order.", "Our list of phases has no other structure of this formula, so none was compared."], "values": {"formation_energy_eV_per_atom": -0.183, "energy_above_hull_meV_per_atom": 17, "cohesive_energy_eV_per_atom": 3.89, "band_gap_eV": 0.0, "states_at_fermi_level_per_eV_per_atom": 0.33, "unenhanced_sommerfeld_coefficient_mJ_per_K2_per_mol_of_atoms": 0.78, "density_g_per_cm3": 3.1, "volume_Å3_per_atom": 15.97, "magnetic_order": "none", "dimensions_of_bonding": 3, "is_polar": false, "nearest_neighbours_Å": {"V–Al": 2.54, "Al–Al": 2.66, "Sc–Al": 3.1}, "neighbours": {"Sc": "16 Al (4 at 3.10 and 12 at 3.15 Å)", "V": "12 Al (6 at 2.54 and 6 at 2.79 Å) [icosahedron]", "Al1": "12 Al at 3.05 Å and 2 Sc at 3.10 Å", "Al2": "2 V at 2.54 Å and 10 Al (2 at 2.67, 4 at 2.81 and 4 at 2.82 Å)", "Al3": "10 Al at 2.66 to 3.05 Å, 1 V at 2.79 Å and 1 Sc at 3.15 Å"}, "lowest_mixture_of_other_formulas": [{"formula": "Al", "share_of_atoms": 0.478}, {"formula": "VAl3", "space_group": "I4/mmm", "share_of_atoms": 0.348, "formation_energy_eV_per_atom": -0.336, "structure_is_from": "the Materials Project"}, {"formula": "ScAl3", "space_group": "Pm-3m", "share_of_atoms": 0.174, "formation_energy_eV_per_atom": -0.481, "structure_is_from": "the Materials Project"}], "energy_above_that_mixture_meV_per_atom": 17}, "measured": ["Measured at an unlisted temperature: a = 14.498 Å (Winiarski et al., Physical Review B, 2016; COD 1543137). The relaxed volume is 3.6% smaller. In the measured cell, the relaxed fractional coordinates put every atom within 0.02 Å of its measured place.", "Measured: volume 16.56 Å³/atom (diffraction)."], "structure": {"origin_choice": 2, "cell": {"a": 14.323}, "sites": [["Sc", "8a", 0.125, 0.125, 0.125], ["V", "16d", 0.5, 0.5, 0.5], ["Al", "16c", 0, 0, 0], ["Al", "48f", 0.4862, 0.125, 0.125], ["Al", "96g", 0.0594, 0.0594, 0.3244]], "relaxed_in": "r²SCAN", "before_relaxation": {"source": "a measured one from the Crystallography Open Database", "space_group": "Fd-3m", "origin_choice": 2, "cell": {"a": 14.498}, "sites": [["Sc", "8a", 0.125, 0.125, 0.125], ["V", "16d", 0.5, 0.5, 0.5], ["Al", "16c", 0, 0, 0], ["Al", "48f", 0.4873, 0.125, 0.125], ["Al", "96g", 0.0601, 0.0601, 0.3238]]}}, "notes_on_the_results": {"notes": ["The formation energy is relative to hcp Sc (ferromagnetic in r²SCAN, unlike the real metal; the moments lower it by about 40 meV per atom), bcc V and fcc Al.", "The relaxed crystal is itself among the listed phases, and the Materials Project or the COD lists a sample in its space group.", "No lower state came from starting with parallel or opposed spins."]}, "run_times": {"relaxation_and_ground_state": ["The learned potential PET-OMat, first guess at the structure, which DFT may not use (46 atoms): 16 s on 4 vCPUs (AMD EPYC).", "r²SCAN single point (46 atoms, 16 k-points, spin-polarised): 29 s on 4 vCPUs (AMD EPYC).", "r²SCAN single point, 6 runs: from 7 s (46 atoms, 4×4×4 k-mesh, light settings) to 60 s (92 atoms, 32 k-points, spin-polarised, light settings) on 16 vCPUs (AMD EPYC), summing to 2.1 min.", "r²SCAN relaxation (46 atoms, 4×4×4 k-mesh, 5 steps): 14 s on 16 vCPUs (AMD EPYC).", "r²SCAN single point with band energies (46 atoms, 4×4×4 k-mesh, bands at 32 k-points): 19 s on 16 vCPUs (AMD EPYC).", "Together these used 45 vCPU-minutes."]}}